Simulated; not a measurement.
{"formula": "C14H11Cl2NO", "space_group": "Cc", "property": "Bader charges", "method": {"name": "r²SCAN+rVV10, with Bader's analysis of the density", "program": "our DFT code", "known_error": "In our tests on over 100 crystals, our DFT code's and VASP's mean charges of an element differed by 0.01 e in the median, and by about 0.3 e at most, in perchlorates, where our DFT code's match a calculation with all the electrons."}, "notes": ["Sites are numbered by element in the order of the structure's list, and are given only where an element's atoms differ by 0.05 e or more.", "A Bader charge is not an oxidation state: in a salt it's usually smaller, and in an alloy it also counts how the atoms share the space.", "Our own script averages the atoms' charges, and gives any maximum of the density on a bond between two like atoms of a non-metal or metalloid to those atoms.", "The remaining notes are on the crystal's structure and ground state.", "In a crystal of molecules, the gap in r²SCAN+rVV10 was typically 35 to 45% narrower than by G₀W₀ in our tests."], "values": {"mean_charges_e": {"C": 0.14, "H": 0.1, "O": -1.25, "N": -1.34, "Cl": -0.24}, "charges_of_unlike_sites_e": {"C1": -0.03, "C2": 0.34, "C3": -0.03, "C4": 1.55, "C5": -0.01, "C6": 0.01, "C7": 0.03, "C8": 0.07, "C9": 0.05, "C10": 0.06, "C11": -0.04, "C12": -0.05, "C13": -0.03, "C14": 0.0, "H1": 0.06, "H2": 0.51, "H3": 0.07, "H4": 0.08, "H5": 0.12, "H6": 0.1, "H7": 0.05, "H8": 0.02, "H9": 0.05, "H10": 0.04, "H11": 0.04}, "mean_basin_volumes_Å3": {"C": 10.1, "H": 6.2, "O": 16.5, "N": 14.0, "Cl": 29.8}}, "structure": {"cell": {"a": 22.365, "b": 5.834, "c": 9.52, "beta": 103.54}, "sites": [["C", "4a", 0, 0.0018, 0], ["C", "4a", 0.0248, 0.3232, 0.8653], ["C", "4a", 0.0425, 0.1572, 0.9722], ["C", "4a", 0.1097, 0.4128, 0.4487], ["C", "4a", 0.1481, 0.0948, 0.3147], ["C", "4a", 0.1605, 0.2858, 0.4048], ["C", "4a", 0.195, 0.0347, 0.7819], ["C", "4a", 0.2217, 0.3482, 0.4601], ["C", "4a", 0.2553, 0.0328, 0.3394], ["C", "4a", 0.2696, 0.2242, 0.4273], ["C", "4a", 0.4226, 0.3289, 0.3094], ["C", "4a", 0.4396, 0.4898, 0.4192], ["C", "4a", 0.4457, 0.0079, 0.664], ["C", "4a", 0.4645, 0.1679, 0.2806], ["H", "4a", 0.0141, 0.1261, 0.5835], ["H", "4a", 0.0774, 0.4902, 0.7391], ["H", "4a", 0.0901, 0.1515, 0.0321], ["H", "4a", 0.1006, 0.0435, 0.2727], ["H", "4a", 0.1844, 0.1862, 0.7149], ["H", "4a", 0.3169, 0.2758, 0.4697], ["H", "4a", 0.3757, 0.3253, 0.2447], ["H", "4a", 0.3977, -0.0145, 0.6081], ["H", "4a", 0.406, 0.3899, 0.9413], ["H", "4a", 0.4518, 0.1816, 0.7084], ["H", "4a", 0.4735, -0.002, 0.5835], ["O", "4a", 0.1062, 0.4133, 0.5761], ["N", "4a", 0.0698, 0.4799, 0.8406], ["Cl", "4a", 0.2394, 0.4142, 0.0711], ["Cl", "4a", 0.315, 0.1274, 0.8024]], "relaxed_in": "r²SCAN+rVV10", "starting_structure": "a measured one from the Crystallography Open Database"}, "ground_state": {"method": "r²SCAN+rVV10", "program": "our DFT code", "energy_above_hull_meV_per_atom": 236, "magnetic_order": "none"}, "run_times": {"this_property": ["Our DFT code, r²SCAN+rVV10 single point with Bader charges (58 atoms, 80 k-points): 56 s on 16 vCPUs (Intel Xeon)."]}}